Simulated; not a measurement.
{"formula": "Zr2PdGa", "space_group": "Amm2", "property": "electric field gradients and quadrupole couplings", "method": {"name": "r²SCAN", "program": "our DFT code", "known_error": "In our tests on 74 crystals, none a known magnet or with a U, 83 quadrupole couplings lay typically 10% from the measured ones, but small ones can be far off, and in four salts with nearly degenerate d orbitals Fe's Mössbauer splittings were mostly 1.6 to 3 times too large."}, "notes": ["The gradients are for atoms at rest. Vzz is the tensor's principal value of largest size. A coupling is the size of eQVzz/h, for the isotope's tabulated quadrupole moment Q (Stone, IAEA, INDC(NDS)-0833, 2021). A site's number counts its element's sites in the structure's order.", "The gradient at Pd is what is left of large parts that cancel. In our repeats of gradients over 0.3 × 10²¹ V/m² that passed our other checks, our DFT code's and VASP's sizes differed by over a quarter at 3 of 36 sites of Pd and 12 of 55 of Pt.", "The gradients are those of the magnetic state, whose order, uneven filling of the orbitals or slight distortion can give a site a gradient or an asymmetry that the structure's symmetry forbids. Where it makes a site's atoms differ, the largest is given. An NQR line leaves out the hyperfine field of that order, which would split it."], "caution": "Some of these results are doubtful; see the notes after them.", "structure": {"cell": {"a": 4.222, "b": 3.439, "c": 10.529}, "sites": [["Zr", "2a", 0, 0, 0], ["Zr", "2b", 0.5, 0, 0.3006], ["Pd", "2a", 0, 0, 0.7247], ["Ga", "2b", 0.5, 0, 0.5698]], "relaxed_in": "r²SCAN", "starting_structure": "a calculated one from the Alexandria database"}, "values": {"sites": {"Zr1": {"Vzz_1e21_V_per_m2": -5.67, "asymmetry": 0.58, "isotope": "91Zr", "quadrupole_coupling_size_MHz": 24.1, "highest_NQR_line_MHz": 6.84}, "Zr2": {"Vzz_1e21_V_per_m2": 1.02, "asymmetry": 0.48, "isotope": "91Zr", "quadrupole_coupling_size_MHz": 4.35, "highest_NQR_line_MHz": 1.25}, "Pd": {"Vzz_1e21_V_per_m2": 11.3, "asymmetry": 0.08, "isotope": "105Pd", "quadrupole_coupling_size_MHz": 180, "highest_NQR_line_MHz": 53.9}, "Ga": {"Vzz_1e21_V_per_m2": 6.64, "asymmetry": 0.1, "Vzz_axis": "along b", "isotope": "69Ga", "quadrupole_coupling_size_MHz": 27.5, "highest_NQR_line_MHz": 13.8}}}, "ground_state": {"method": "r²SCAN", "program": "our DFT code", "energy_above_hull_meV_per_atom": 65, "magnetic_order": "ferromagnetic", "kind_of_order_is_decided_in_this_method": false}, "notes_on_the_results": {"notes": ["By Löwdin's projections, Ga's p orbital along the axis of Vzz holds 0.79 electrons, and the two across it 0.96 each on average. These counts move charge from anions to cations, so they compare only between sites with like neighbours, and to about 0.03 electron. In our tests an imbalance of under 0.2 electron followed the gradient poorly.", "At Zr1, Zr2 and Pd, a coarser mesh of k-points may change the gradient by up to a quarter, or by 0.04 × 10²¹ V/m² where it is small.", "The remaining notes are on the crystal's structure and ground state.", "The magnetic order is undecided, since the lowest states are too close to rank with confidence. DFT often gives a metal weak moments that the real one lacks, so this one's may not be real."]}, "run_times": {"this_property": ["Our DFT code, r²SCAN single point with electric field gradients, 2 runs (4 atoms, spin-polarised): 93 s (4,992 k-points) and 3.0 min (13,068 k-points) on 16 vCPUs (AMD EPYC).", "Our DFT code, r²SCAN single point (4 atoms, 3,000 k-points, spin-polarised): 59 s on 16 vCPUs (AMD EPYC).", "Together these used 89 vCPU-minutes."]}}